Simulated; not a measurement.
{"material": "amorphous Sc₂O₃", "defect": "Br in place of O", "method": "These results are calculated by density functional theory, in the hybrid HSE06 unless a key names another functional. The film is modelled by 6 periodic cells, with no surface, which were chosen from 11 for a low energy and a wide gap. First the learned potential PET-MAD-S 1.6 quenched them from the melt at about 300 K/ps, with springs to keep hot anions from pairing. r²SCAN then aged each by keeping whichever of over 100 local disturbances lowered it, and r²SCAN+rVV10 relaxed it to zero stress. Plain r²SCAN then relaxed its atoms once more. Each site is a random O atom of a cell. The film only relaxes about the defect, and isn't melted or annealed with it, so an impurity that was there during growth may be bonded otherwise. Our plane-wave PAW DFT code relaxed each charge at fixed volume and spin, first in r²SCAN (500 eV) from distorted starts and from the neighbouring charges' structures, and then in HSE06 (450 eV) from the best of those, at Γ. Spin–orbit coupling and zero-point motion are left out. Charged cells have Kumagai and Oba's correction, and vertical levels that of Gake et al., both in our own code, with the film's dielectric constants from perturbation theory in r²SCAN, at Γ in one to three of its cells.", "known_error": "In our tests, mostly on vacancies, H and main-group guests in oxides and nitrides, a site's thermodynamic level in HSE06 moved by 0.05 eV in VASP at the same structures (root mean square), by 0.2 in a cell four times as large, and by 0.2 with 60% more starts, which moved a mean of six sites by 0.1. Most hardly moved, and a few by 1 eV or more. Those starts moved HSE06's vertical levels by 0.4 eV, and formation energies in both HSE06 and r²SCAN by 0.2, apart from two sites in Si₃N₄. Where we compared them, HSE06's gaps of such cells lay from about 1.5 eV under measured ones (SiO₂ and AlN) to about 1 over (Nb₂O₅), so whether a level near an edge is in a real film's gap isn't settled.", "check_against_measurements": "In HSE06, eleven vertical levels in amorphous oxides were 0.9 eV from measured absorption, photoemission and detrapping energies (root mean square), which misses our bar of 0.6, though an absorption also has the attraction that these leave out. The error in a change was 1.2 eV, against 2.1 for predicting none. HSE06's thermodynamic levels in two silicate glasses failed against redox potentials in melts: under 80% of pairs were in order, and changes were worse than predicting none. A melt compensates each charge and these cells don't, and the errors follow the defect's charge, by about 1 eV for each unit.", "definitions": "A level is the Fermi level at which two relaxed charges are equal in energy, whatever barrier lies between them. A vertical level keeps the atoms of its first charge, and has no attraction between electron and hole. Each method's edges are its own highest filled and lowest empty levels of the same cell with nothing added. They can be tail states, and they and the film's own traps can lie on the miscoordinated atoms that a fast quench leaves. U is the level at which a charge gains an electron less that at which it loses one. It is given only at sites where every carrier is on or beside the defect, so its mean needn't be the difference of the mean levels. A carrier counts as spread if under about half of it lies in a sphere of 15 atoms' volume. So small a cell can't hold a shallow, hydrogen-like state. A state with no unpaired electron is spin-restricted. Each method has its own state of each charge, which is the lowest that it found, except that one with a spread carrier has to be 0.7 eV lower to count, and one with a carrier trapped elsewhere 0.5 eV. Charges that weren't tried can be lower, as the film itself can trap further carriers. A bond is any contact within 0.45 Å of the covalent radii's sum that no third atom bridges at over 80°. Formation energies have the Fermi level at the method's own valence edge, and exchange atoms with solid Br₂ and O₂ molecules. They leave out what the glass itself gained, where undoing the defect shows a gain. An atom's spin or share is that in its Voronoi cell.", "charges_tried": ["+1", "0", "−1"], "site": "1 of 6", "place_angstrom": [5.74, 8.94, 1.67], "bonds_of_the_O_that_was_there_in_r2scan": "Sc at 2.05, Sc at 2.11, Sc at 2.30, Sc at 2.43, Sc at 2.69 Å", "the_host_cells_atoms_by_number_of_bonds_in_r2scan": {"O": {"3": 4, "4": 51, "5": 8}, "Sc": {"5": 5, "6": 28, "7": 9}}, "structure_before_relaxing_made_from_the_r2scan_host": {"lattice_angstrom": [[10.587, -0.174, -0.213], [-0.176, 10.63, -0.289], [-0.214, -0.291, 10.99]], "positions_angstrom": {"O1": [7.48, 3.01, 3.2], "O2": [3.32, 0.96, 7.5], "O3": [-0.55, 3.0, 2.89], "O4": [5.88, 6.0, 7.72], "O5": [9.11, 4.94, 4.16], "O6": [10.63, 7.21, -0.68], "O7": [1.96, 3.74, 3.18], "O8": [6.01, 0.62, 4.4], "O9": [0.87, 6.06, 4.44], "O10": [5.99, 0.37, 7.21], "O11": [0.23, 1.88, 7.98], "O12": [7.01, 1.21, 1.12], "O13": [8.42, 7.66, 8.18], "O14": [2.43, 4.16, 0.59], "O15": [3.97, 6.04, 3.98], "O16": [9.09, 2.67, 5.72], "O17": [1.48, 0.94, 2.59], "O18": [4.4, 0.67, 1.98], "O19": [3.49, 9.2, 10.51], "O20": [4.55, 3.31, 3.71], "O21": [0.5, -0.66, 5.64], "O22": [2.6, 6.56, 9.96], "O23": [5.33, 4.01, 9.64], "O24": [2.89, 8.97, 2.22], "O25": [9.31, 7.38, 5.75], "O26": [5.19, 6.77, 10.14], "O27": [-0.22, 4.79, 1.1], "O28": [3.44, 3.02, 5.84], "O29": [7.9, 5.2, 9.62], "O30": [2.44, 8.06, 5.37], "O31": [6.29, 8.31, 6.71], "O32": [7.9, 6.44, 2.11], "O33": [9.21, 9.9, 1.28], "O34": [9.3, -0.58, 9.27], "O35": [10.46, 4.31, 9.16], "O36": [2.51, 6.45, 1.64], "O37": [7.63, 8.29, 3.86], "O38": [5.2, 6.13, 1.6], "O39": [1.0, 9.9, 7.99], "O40": [2.87, 3.74, 8.76], "O41": [10.04, 1.95, 0.08], "O42": [3.47, 8.77, 7.67], "O43": [2.17, 1.66, -0.06], "O44": [3.41, 0.31, 4.92], "O45": [8.41, 10.31, 6.4], "O46": [7.67, 4.02, 0.64], "O47": [0.85, 4.42, 6.59], "O48": [7.68, 2.36, 9.05], "O49": [4.76, 1.13, 10.14], "O50": [6.19, 9.74, 9.3], "O51": [3.43, 5.86, 6.79], "O52": [4.94, 3.3, 1.1], "O53": [5.1, 8.5, 4.46], "O54": [0.17, 8.19, 3.0], "O55": [0.59, 7.31, 7.88], "O56": [0.76, 9.56, 10.6], "O57": [7.57, 7.7, 10.86], "O58": [9.23, 0.4, 3.84], "O59": [1.06, 2.11, 5.28], "O60": [6.05, 3.31, 6.33], "O61": [6.46, 5.66, 4.92], "O62": [8.41, 4.9, 7.05], "Sc63": [0.43, 0.69, 9.72], "Sc64": [6.79, 9.69, 5.19], "Sc65": [2.12, 2.69, 7.25], "Sc66": [1.84, 8.38, 9.21], "Sc67": [9.62, 8.96, -0.51], "Sc68": [0.35, 4.0, 4.53], "Sc69": [4.34, 7.64, 6.19], "Sc70": [6.87, 6.0, 0.25], "Sc71": [2.42, 10.6, 0.84], "Sc72": [9.07, 3.46, 10.37], "Sc73": [7.63, 3.8, 5.05], "Sc74": [2.07, 7.37, 3.38], "Sc75": [7.68, 0.33, 8.44], "Sc76": [1.48, 6.38, 6.34], "Sc77": [4.59, -0.18, 8.61], "Sc78": [3.7, 4.7, 2.22], "Sc79": [9.48, 6.92, 3.88], "Sc80": [7.75, 8.57, 1.82], "Sc81": [3.38, 2.72, 10.42], "Sc82": [9.91, 3.48, 7.35], "Sc83": [4.92, 1.54, 5.99], "Sc84": [3.99, 7.6, 0.64], "Sc85": [2.63, 2.05, 4.07], "Sc86": [4.37, 9.93, 3.23], "Sc87": [5.88, 6.88, 3.39], "Sc88": [9.96, 0.89, 5.66], "Sc89": [6.76, 4.19, 8.17], "Sc90": [5.75, 2.14, 2.66], "Sc91": [8.86, 1.32, 2.06], "Sc92": [9.84, 8.84, 7.05], "Sc93": [1.0, 2.92, 1.47], "Sc94": [9.56, 6.1, 8.72], "Sc95": [1.3, 5.83, 0.1], "Sc96": [4.56, 4.62, 5.35], "Sc97": [8.75, 4.43, 2.25], "Sc98": [5.46, 10.43, 0.2], "Sc99": [2.15, 9.95, 6.21], "Sc100": [6.19, 2.47, 10.73], "Sc101": [4.03, 5.48, 8.83], "Sc102": [7.51, 6.69, 6.39], "Sc103": [6.52, 7.75, 8.96], "Sc104": [0.09, 10.14, 3.21], "Br105": [5.74, 8.94, 1.67]}}, "gap_in_hse06_ev": 5.59, "gap_in_r2scan_ev": 4.3, "levels": [{"charges": "+1/0", "above_valence_edge_in_hse06_ev": 4.81, "below_conduction_edge_in_hse06_ev": 0.78, "above_valence_edge_in_r2scan_ev": 3.95, "notes_on_hse06": ["Here the spin changes on the atoms beside the Br, and hardly on the Br itself."]}, {"charges": "0/−1", "above_valence_edge_in_hse06_ev": 5.07, "below_conduction_edge_in_hse06_ev": 0.52, "above_valence_edge_in_r2scan_ev": 4.22, "notes_on_hse06": ["Here the spin changes on the atoms beside the Br, and hardly on the Br itself."]}], "vertical_levels": [{"from_charge": "0", "to_charge": "+1", "above_valence_edge_in_hse06_ev": 3.61, "below_conduction_edge_in_hse06_ev": 1.98}], "u_by_charge_in_hse06_ev": {"0": 0.25}, "states_in_hse06": [{"charge": "+1", "unpaired_electrons": 0, "lowest_of_the_charges_tried_at_fermi_levels": "below 4.81 eV", "formation_energy_in_r2scan_ev": 1.25, "correction_included_in_hse06_ev": 0.23, "bonds_of_the_added_Br": "Sc at 2.62, Sc at 2.75, Sc at 2.77, Sc at 3.21 Å", "unpaired_electrons_tried_in_either_method": [0], "starts": {"HSE06": 1, "r²SCAN": 8}, "largest_force_ev_per_angstrom": 0.013, "relaxed_positions_of_atoms_that_moved_over_0.15_angstrom": {"O1": [7.3, 3.15, 3.35], "O3": [-0.62, 2.85, 2.85], "O5": [9.16, 4.8, 4.27], "O6": [10.46, 7.16, -0.42], "O11": [0.36, 2.0, 8.08], "O16": [8.8, 2.45, 6.03], "O23": [5.37, 4.13, 9.74], "O25": [9.76, 7.12, 5.95], "O32": [8.11, 6.29, 2.19], "O33": [9.52, 9.71, 1.06], "O34": [9.36, -0.38, 9.08], "O37": [7.66, 7.82, 4.54], "O54": [0.05, 8.02, 2.95], "O55": [0.65, 7.3, 8.15], "O56": [0.8, 9.53, 10.44], "O57": [7.71, 7.57, 10.69], "O58": [9.26, 0.25, 3.64], "O61": [6.37, 5.58, 5.02], "Sc66": [1.97, 8.45, 9.13], "Sc67": [9.59, 9.12, -0.88], "Sc73": [7.58, 3.79, 5.19], "Sc74": [2.2, 7.24, 3.44], "Sc75": [7.71, 0.45, 8.29], "Sc76": [1.3, 6.43, 6.41], "Sc79": [9.52, 6.77, 4.07], "Sc80": [9.28, 7.55, 1.2], "Sc87": [6.0, 6.83, 3.49], "Sc88": [9.84, 0.87, 5.43], "Sc91": [9.0, 1.05, 1.78], "Sc97": [8.68, 4.24, 2.35], "Sc98": [5.46, 10.61, 0.07], "Br105": [6.47, 9.03, 1.89]}}, {"charge": "0", "unpaired_electrons": 1, "carriers": "on or beside the defect", "lowest_of_the_charges_tried_at_fermi_levels": "above 4.81 eV and below 5.07 eV", "formation_energy_in_r2scan_ev": 5.2, "bonds_of_the_added_Br": "Sc at 2.65, Sc at 2.73, Sc at 2.87, Sc at 3.18, Sc at 3.31, Sc at 3.31 Å", "atoms_with_most_spin": [{"atom": "Sc84", "spin": 0.24, "from_the_added_atom_angstrom": 3.3, "bonds": "O at 2.05, O at 2.08, O at 2.12, O at 2.13, O at 2.14, Br at 3.31 Å"}, {"atom": "Sc86", "spin": 0.2, "from_the_added_atom_angstrom": 2.9, "bonds": "O at 2.03, O at 2.04, O at 2.06, O at 2.13, O at 2.20, Br at 2.87 Å"}, {"atom": "Sc87", "spin": 0.14, "from_the_added_atom_angstrom": 2.7, "bonds": "O at 2.07, O at 2.10, O at 2.13, O at 2.17, O at 2.29, Br at 2.73, O at 2.75 Å"}], "unpaired_electrons_tried_in_either_method": [1], "starts": {"HSE06": 1, "r²SCAN": 8}, "largest_force_ev_per_angstrom": 0.018, "relaxed_positions_of_atoms_that_moved_over_0.15_angstrom": {"O1": [7.28, 3.14, 3.34], "O3": [-0.63, 2.88, 2.85], "O5": [9.13, 4.8, 4.25], "O6": [10.47, 7.16, -0.44], "O11": [0.34, 1.98, 8.05], "O16": [8.79, 2.44, 5.99], "O17": [1.45, 1.07, 2.52], "O19": [3.53, 9.09, 10.71], "O24": [2.29, 9.27, 2.57], "O25": [9.73, 7.12, 5.95], "O32": [8.14, 6.27, 2.12], "O33": [9.6, 9.71, 1.02], "O34": [9.36, -0.39, 9.06], "O37": [7.62, 7.81, 4.55], "O45": [8.41, 10.23, 6.26], "O53": [5.0, 8.51, 4.58], "O54": [-0.04, 8.0, 2.98], "O55": [0.65, 7.3, 8.15], "O56": [0.82, 9.55, 10.42], "O57": [7.72, 7.59, 10.69], "O58": [9.35, 0.24, 3.6], "O61": [6.33, 5.58, 5.01], "Sc63": [0.54, 0.75, 9.64], "Sc66": [1.98, 8.42, 9.16], "Sc67": [9.61, 9.11, -0.91], "Sc73": [7.56, 3.79, 5.18], "Sc75": [7.73, 0.44, 8.27], "Sc76": [1.29, 6.43, 6.4], "Sc77": [4.69, -0.12, 8.51], "Sc79": [9.45, 6.78, 4.07], "Sc80": [9.3, 7.58, 1.2], "Sc84": [4.03, 7.46, 0.59], "Sc86": [4.19, 9.89, 3.31], "Sc88": [9.85, 0.85, 5.38], "Sc91": [9.06, 1.01, 1.78], "Sc92": [9.9, 8.89, 6.92], "Sc97": [8.66, 4.23, 2.34], "Sc104": [0.31, 9.98, 3.12], "Br105": [6.58, 9.04, 1.98]}}, {"charge": "−1", "unpaired_electrons": 0, "carriers": "on or beside the defect", "lowest_of_the_charges_tried_at_fermi_levels": "above 5.07 eV", "formation_energy_in_r2scan_ev": 9.42, "correction_included_in_hse06_ev": -0.08, "bonds_of_the_added_Br": "Sc at 2.67, Sc at 2.72, Sc at 2.89, Sc at 3.14, Sc at 3.27 Å", "other_minima": [{"uncorrected_energy_over_this_in_hse06_ev": 0.04, "unpaired_electrons": 2, "carriers": "some trapped elsewhere in the film"}, {"uncorrected_energy_over_this_in_hse06_ev": 0.34, "unpaired_electrons": 0}], "unpaired_electrons_tried_in_either_method": [0, 2], "starts": {"HSE06": 3, "r²SCAN": 18}, "largest_force_ev_per_angstrom": 0.009, "relaxed_positions_of_atoms_that_moved_over_0.15_angstrom": {"O1": [7.26, 3.16, 3.34], "O5": [9.12, 4.81, 4.26], "O6": [10.47, 7.16, -0.45], "O11": [0.33, 1.98, 8.04], "O16": [8.79, 2.46, 5.98], "O17": [1.45, 1.1, 2.51], "O18": [4.42, 0.51, 1.98], "O19": [3.53, 9.09, 10.71], "O20": [4.45, 3.18, 3.7], "O24": [2.23, 9.32, 2.56], "O25": [9.75, 7.12, 5.96], "O31": [6.25, 8.33, 6.88], "O32": [8.17, 6.26, 2.09], "O33": [9.62, 9.73, 1.01], "O34": [9.36, -0.38, 9.07], "O37": [7.63, 7.83, 4.57], "O53": [5.01, 8.55, 4.68], "O54": [-0.06, 8.02, 2.99], "O55": [0.66, 7.3, 8.15], "O56": [0.82, 9.54, 10.42], "O57": [7.73, 7.61, 10.7], "O58": [9.35, 0.26, 3.61], "O61": [6.3, 5.6, 5.03], "Sc63": [0.54, 0.75, 9.63], "Sc66": [1.99, 8.41, 9.18], "Sc67": [9.62, 9.1, -0.91], "Sc69": [4.31, 7.62, 6.35], "Sc73": [7.54, 3.81, 5.18], "Sc74": [2.25, 7.33, 3.4], "Sc75": [7.72, 0.43, 8.29], "Sc76": [1.3, 6.44, 6.38], "Sc79": [9.45, 6.79, 4.07], "Sc80": [9.31, 7.59, 1.2], "Sc84": [4.04, 7.46, 0.66], "Sc86": [4.17, 9.82, 3.29], "Sc87": [5.69, 6.95, 3.45], "Sc88": [9.85, 0.87, 5.39], "Sc91": [9.06, 1.02, 1.78], "Sc92": [9.9, 8.89, 6.92], "Sc97": [8.66, 4.24, 2.35], "Sc104": [0.31, 9.99, 3.12], "Br105": [6.66, 9.05, 2.02]}}]}